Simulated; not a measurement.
{"formula": "BaMg2In4Al", "space_group": "R-3m", "property": "plasma frequency and Fermi velocity", "method": {"name": "r²SCAN", "program": "The DFT code and BoltzTraP2 26.3.1", "known_error": "In our tests on 28 metals, its plasma frequencies missed the measured ones by 13% in the median and were mostly too high, most of all in the magnets Fe and FeSn, at 1.7 and 2.6 times the measured."}, "notes": ["BoltzTraP2 interpolated the bands from 2128 irreducible k-points. The sums over the Fermi surface are at 300 K, without spin–orbit coupling. The plasma frequency is Drude's, unscreened. All electrons are taken to have one mean free path λ, which isn't calculated. Correlations that make electrons heavier are left out."], "values": {"plasma_frequency_eV": 5.42, "rms_fermi_velocity_1e5_m_per_s": 9.25, "resistivity_times_mean_free_path_1e-16_ohm_m2": 16.8, "lowest_plasma_frequency_eV": 2.58, "highest_plasma_frequency_eV": 6.38, "resistivity_times_mean_free_path_along_best_axis_1e-16_ohm_m2": 12.5, "resistivity_times_mean_free_path_along_worst_axis_1e-16_ohm_m2": 51.0}, "structure": {"cell": {"a": 5.041, "c": 29.694}, "sites": [["Ba", "3a", 0, 0, 0], ["Mg", "6c", 0, 0, 0.2344], ["In", "6c", 0, 0, 0.1306], ["In", "6c", 0, 0, 0.4051], ["Al", "3b", 0, 0, 0.5]], "relaxed_in": "r²SCAN", "starting_structure": "a calculated one from the Alexandria database"}, "ground_state": {"method": "r²SCAN", "program": "dft", "energy_above_hull_meV_per_atom": 131, "magnetic_order": "none"}, "notes_on_the_results": {"notes": ["The plasma frequency is 6.38 eV in the ab plane and 2.58 along c, with a root mean square of 5.42. On their own k-mesh, these sums have 0.36 states per eV and atom at the Fermi level.", "The resistivity times λ is 12.5 × 10⁻¹⁶ Ω m² in the ab plane and 51.0 along c, with a harmonic mean of 16.8."]}, "run_times": {"this_property": ["r²SCAN single point with band energies (8 atoms, 256 k-points, bands at 48 k-points): 15 s on 4 vCPUs (Intel Xeon).", "r²SCAN single point with band energies, 8 runs (8 atoms, 256 k-points): from 6 s (bands at 132 k-points) to 27 s (bands at 2,128 k-points) on 16 vCPUs, summing to 2.0 min.", "BoltzTraP2, band interpolation and Boltzmann transport, 5 runs (8 atoms, 5 bands): from 6 s (48 irreducible k-points) to 30 s (2,128 irreducible k-points) on 4 vCPUs (Intel Xeon), summing to 65 s.", "Together these used 37 vCPU-minutes."]}}